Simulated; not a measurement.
{"formula": "Sc5Fe2Au", "space_group": "I4/mcm", "property": "relaxed structure and formation energy", "method": {"name": "r²SCAN", "program": "our DFT code", "known_error": "On magnetic metals in our tests, it missed measured formation enthalpies by 0.08 eV per atom and volumes by 2% on average. Its competing phases and elements may have used any of our builds. Put on one zero, their energies agreed within 0.13 meV per atom in nine of ten, but about one magnetic run in fifty ended in another state."}, "notes": ["A learned potential took the relaxation's first steps, and DFT finished it. No distortion of lower symmetry was looked for, except any that an order of spins or orbitals brings, so the crystal may be unstable against one.", "The values with spin–orbit coupling rest on a further run, with no atom moved and the spins started along c. All the others leave it out. In our tests on six compounds, our DFT code and VASP differed by 0.01 eV per atom on average in the coupling's effect on the formation energy.", "The hull is built from a list of measured and predicted phases of these elements, in the same method. Most of those were relaxed by a learned potential and then loosely by DFT, which in a few left the potential's cell as it was.", "In our tests the cohesive energies of 22 transition metals missed by 0.4 eV per atom on average, and a compound carries its elements' errors in proportion.", "The states at the Fermi level are averaged over about 0.1 eV.", "A label such as Sc1 counts that element's sites, in the structure's order.", "The formation energy is relative to hcp Sc (ferromagnetic in r²SCAN, unlike the real metal; the moments lower that metal by about 40 meV per Sc atom), ferromagnetic bcc Fe and fcc Au.", "Our list of phases has no other structure of this formula, so none was compared.", "r²SCAN puts the magnetic metals Cr, Fe and Co too low in energy beside many of their compounds, so one that has been made can seem unstable, most of all where that element is among its competing phases. In our tests, the formation energies of CoSb, Co₂P, Zr₂Co, HfCo₂, FeGe, FeSi and Cr₃Si lay about 0.1 to 0.2 eV per atom above measured ones, but those of Pt's alloys with Cr or Fe (CrPt₃, FePt, FePt₃ and Fe₃Pt) lay about as far below.", "r²SCAN can give a metal moments that are too large, or that the real one lacks, and can choose the wrong order."], "structure": {"cell": {"a": 6.868, "c": 13.468}, "sites": [["Sc", "4c", 0, 0, 0], ["Sc", "16l", 0.1743, 0.6743, 0.1427], ["Fe", "8h", 0.3847, 0.8847, 0], ["Au", "4a", 0, 0, 0.25]], "relaxed_in": "r²SCAN", "before_relaxation": {"source": "a guess, made by putting other elements into a known structure and scaling its cell", "space_group": "I4/mcm", "cell": {"a": 6.901, "c": 13.056}, "sites": [["Sc", "4c", 0, 0, 0], ["Sc", "16l", 0.1733, 0.6733, 0.1379], ["Fe", "8h", 0.388, 0.888, 0], ["Au", "4a", 0, 0, 0.25]]}}, "values": {"formation_energy_eV_per_atom": -0.241, "energy_above_hull_meV_per_atom": 89, "cohesive_energy_eV_per_atom": 4.35, "band_gap_eV": 0.0, "states_at_fermi_level_per_eV_per_atom": 0.69, "unenhanced_sommerfeld_coefficient_mJ_per_K2_per_mol_of_atoms": 1.62, "density_g_per_cm3": 5.58, "volume_Å3_per_atom": 19.86, "magnetic_order": "ferromagnetic", "kind_of_order_is_decided_in_this_method": true, "net_moment_μB_per_formula_unit": 1.61, "formation_energy_with_spin_orbit_eV_per_atom": -0.257, "band_gap_with_spin_orbit_eV": 0.0, "states_at_fermi_level_with_spin_orbit_per_eV_per_atom": 0.67, "dimensions_of_bonding": 3, "is_polar": false, "nearest_neighbours_Å": {"Fe–Fe": 2.24, "Sc–Fe": 2.76, "Sc–Au": 2.92}, "neighbours": {"Sc1": "4 Fe at 2.76 Å, 8 Sc at 3.18 Å and 2 Au at 3.37 Å", "Sc2": "3 Fe at 2.80 Å, 2 Au at 2.92 Å and 8 Sc at 3.18 to 3.59 Å", "Fe": "1 Fe at 2.24 Å and 8 Sc (2 at 2.76 and 6 at 2.80 Å)", "Au": "10 Sc (8 at 2.92 and 2 at 3.37 Å)"}, "lowest_mixture_of_other_formulas": [{"formula": "Sc2Au", "space_group": "Pnma", "share_of_atoms": 0.375, "formation_energy_eV_per_atom": -0.715, "structure_is_from": "the Materials Project"}, {"formula": "ScFe2", "space_group": "Fd-3m", "share_of_atoms": 0.375, "formation_energy_eV_per_atom": -0.164, "structure_is_from": "the Materials Project"}, {"formula": "Sc", "share_of_atoms": 0.25}], "energy_above_that_mixture_meV_per_atom": 89}, "run_times": {"relaxation_and_ground_state": ["The learned potential PET-OMat, first guess at the structure, which DFT may not use (16 atoms): 10 s on 4 vCPUs (AMD EPYC).", "Our DFT code, r²SCAN single point (16 atoms, 32 k-points, spin-polarised): 46 s on 4 vCPUs (Intel Xeon).", "Our DFT code, r²SCAN single point, 3 runs (16 atoms, spin-polarised, light settings): from 23 s (147 k-points) to 63 s (128 k-points) on 16 vCPUs (Intel Xeon), summing to 2.0 min.", "Our DFT code, r²SCAN relaxation (16 atoms, 147 k-points, spin-polarised, 6 steps): 24 s on 16 vCPUs (AMD EPYC).", "Our DFT code, r²SCAN single point, 2 runs (16 atoms, light settings): 20 s (147 k-points) and 50 s (128 k-points, spin-polarised) on 4 vCPUs (Intel Xeon).", "Our DFT code, r²SCAN single point, 17 runs (spin-polarised): from 18 s (16 atoms, 147 k-points, light settings) to 2.4 min (32 atoms, 144 k-points) on 16 vCPUs, summing to 16 min.", "Our DFT code, r²SCAN single point with band energies (16 atoms, 288 k-points, bands at 90 k-points, spin-polarised): 85 s on 16 vCPUs (Intel Xeon).", "Our DFT code, r²SCAN single point with density of states (16 atoms, 75 k-points, 600-point k-mesh for the density of states, spin-polarised): 40 s on 16 vCPUs (Intel Xeon).", "Our DFT code, r²SCAN+SOC single point with density of states (16 atoms, 75 k-points, 600-point k-mesh for the density of states): 1.7 min on 16 vCPUs (Intel Xeon).", "Together these used 5.9 vCPU-hours."]}}